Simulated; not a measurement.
{"title": "The residual resistivity of amorphous TaN", "composition, at.%": {"Ta": 50.0, "N": 50.0}, "the perfect crystal": "TaN (WC type), P-6m2 (187)", "series": ["The residual resistivity of amorphous Ta–N", "The residual resistivity of TaN (WC type) as it loses its order", "The residual resistivity of amorphous nitrides"], "method": "The Kubo–Greenwood formula, summed by our own script on the levels and velocities of plane-wave PAW DFT in VASP 6.6.1, in r²SCAN, PBEsol and LDA, all on structures that PBEsol relaxed at 520 eV on 2×2×2 k-points. Each method has one self-consistent run on each cell, on 8 other inequivalent k-points, at 400 eV, with a Gaussian smearing of 0.1 eV and the PBE PAW datasets N and Ta. The runs have no spin, and no moments were tried. A periodic cell conducts perfectly by itself, so each one's conductivity, as a mean over directions, was summed with an added scattering rate η of 0.1 to 0.5 eV (a Lorentzian's half width), and fitted to 1/(ρ + aη) + cη. The result is the cells' mean ρ, and the extrapolation is our own. The atoms are at rest, so it leaves out phonons, as well as grain boundaries, surfaces, spin–orbit coupling and localisation beyond the cell.", "structures found by": "Three glasses of 140 atoms in a cube were quenched on the learned potential PET-MAD-XS, which has no spin, with every mass set to 40 u. Each random packing was held at 4200 K for 4 ps, cooled to 1260 K at a fixed volume, in 20 ps, and then further at zero pressure. The learned potential PET-MAD relaxed its atoms, and PBEsol then relaxed those and its volume. That is a far faster quench than any real one, and a deposited film may be less dense, differently ordered, partly crystalline or of several phases.", "our tests": "We haven't tested the size of the glass's cell, or the speed of its quench.", "lab check": "This method missed its lab check on glasses. r²SCAN (or PBEsol, for one with moments) was off by a factor of 1.5 on average, where our limit for passing is 1.35, against the measured resistivities of 14 amorphous alloys of transition metals with Si, Al or N. It was too low for 12 of them, and sevenfold too low for the richest in Si. It also put two of Ti with Si in the wrong order, among three pairs that differ only in composition. All were of two elements, only one had N, and none had Cu, Ru, Rh, Ir, B, C, O or two transition metals.", "doubts": ["Some of these results are doubtful; see the notes after them."], "results": {"r²SCAN": {"the residual resistivity, in µΩ·cm": 310, "the same from each cell alone, µΩ·cm": [308, 320, 302], "the same from η of 0.2 to 0.6 eV, µΩ·cm": 308, "states at the Fermi level, per eV and atom": 0.31, "energy over the perfect crystal, eV per atom": 0.481}, "PBEsol": {"the residual resistivity, in µΩ·cm": 281, "the same from each cell alone, µΩ·cm": [276, 292, 277], "the same from η of 0.2 to 0.6 eV, µΩ·cm": 281, "states at the Fermi level, per eV and atom": 0.34, "the perfect crystal's states there": 0.033, "energy over the perfect crystal, eV per atom": 0.494}, "LDA": {"the residual resistivity, in µΩ·cm": 278, "the same from each cell alone, µΩ·cm": [272, 288, 274], "the same from η of 0.2 to 0.6 eV, µΩ·cm": 278, "states at the Fermi level, per eV and atom": 0.34, "the perfect crystal's states there": 0.033, "energy over the perfect crystal, eV per atom": 0.516}}, "the methods' range, as % of their mean": 11, "each element's rough share of the states at the Fermi level within the atoms' spheres, in r²SCAN, %": {"Ta": 88, "N": 12}, "the relaxed cells, in PBEsol": {"density, g/cm³": 13.1, "the perfect crystal's density, g/cm³": 15.2, "swelling over the perfect crystal with as many atoms, % by volume (unsure by 0.5 points or more)": 16.6, "shortest and typical distance from an atom of the first element to the nearest of the second, Å": {"N–N": [2.37, 2.66], "N–Ta": [1.9, 2.04], "Ta–Ta": [2.6, 2.84]}}, "the first cell": {"vectors, Å": [[11.962, 0.0, 0.0], [0.0, 11.962, 0.0], [0.0, 0.0, 11.962]], "atoms, Å": [["N", 3.78, 10.2, 9.19], ["N", 9.98, 11.21, 2.72], ["N", 8.86, 6.46, 1.49], ["N", 5.36, 4.16, 7.35], ["N", 7.51, 8.51, 2.4], ["N", 9.7, 4.46, 3.06], ["N", 0.94, 11.47, 9.29], ["N", 3.18, 4.54, 3.82], ["N", 7.34, 0.36, 3.3], ["N", 10.15, 10.02, 7.71], ["N", 5.05, 0.86, 9.43], ["N", 3.24, 8.67, 5.51], ["N", 5.88, 4.05, 2.61], ["N", 0.48, 3.3, 5.74], ["N", 4.61, 1.38, 3.59], ["N", 10.96, 6.55, 3.82], ["N", 9.47, 7.34, 8.15], ["N", 6.0, 6.7, 8.87], ["N", 6.43, 9.34, 9.51], ["N", 8.08, 6.07, 4.24], ["N", 11.33, 1.01, 7.32], ["N", 2.61, 2.6, 1.96], ["N", 11.42, 0.87, 11.26], ["N", 3.48, 5.06, 9.71], ["N", 9.0, 11.59, 5.8], ["N", 3.7, 5.45, 1.1], ["N", 10.18, 2.33, 4.99], ["N", 11.82, 8.72, 9.92], ["N", 8.33, 11.32, 9.65], ["N", 10.19, 5.07, 6.09], ["N", 0.54, 4.35, 3.25], ["N", 1.38, 6.73, 5.04], ["N", 7.09, 3.18, 9.39], ["N", 9.87, 5.09, 9.89], ["N", 1.12, 9.17, 7.27], ["N", 0.3, 6.58, 7.52], ["N", 8.43, 3.64, 0.95], ["N", 8.41, 7.5, 10.56], ["N", 8.08, 11.78, 0.7], ["N", 1.08, 6.2, 10.68], ["N", 5.32, 5.97, 4.97], ["N", 4.79, 7.66, 2.76], ["N", 1.98, 1.9, 8.7], ["N", 1.71, 9.98, 11.28], ["N", 3.82, 0.19, 7.33], ["N", 2.73, 7.44, 8.87], ["N", 0.05, 3.83, 8.47], ["N", 11.85, 2.15, 1.58], ["N", 0.16, 9.43, 4.87], ["N", 1.08, 6.68, 1.68], ["N", 3.51, 11.24, 3.78], ["N", 9.48, 8.47, 5.35], ["N", 1.51, 11.67, 5.95], ["N", 6.99, 7.97, 6.09], ["N", 2.59, 5.22, 6.94], ["N", 3.42, 2.68, 5.91], ["N", 10.88, 4.67, 0.41], ["N", 9.9, 10.18, 11.59], ["N", 6.29, 10.86, 6.16], ["N", 10.78, 7.73, 0.44], ["N", 6.97, 5.3, 10.88], ["N", 2.05, 9.05, 2.86], ["N", 7.23, 2.75, 5.4], ["N", 6.18, 1.94, 1.03], ["N", 8.64, 1.92, 7.65], ["N", 1.67, 3.83, 11.82], ["N", 5.3, 10.8, 0.29], ["N", 4.59, 7.86, 0.1], ["N", 4.87, 3.28, 11.2], ["N", 2.98, 1.15, 11.25], ["Ta", 2.86, 3.12, 10.18], ["Ta", 1.45, 10.74, 4.07], ["Ta", 0.68, 7.91, 11.69], ["Ta", 2.93, 10.33, 6.96], ["Ta", 10.61, 5.51, 8.06], ["Ta", 6.03, 6.2, 6.92], ["Ta", 1.83, 3.26, 7.27], ["Ta", 8.58, 9.23, 9.12], ["Ta", 7.13, 10.58, 11.22], ["Ta", 1.81, 9.32, 9.33], ["Ta", 1.94, 2.98, 4.11], ["Ta", 7.12, 0.8, 6.41], ["Ta", 0.03, 5.31, 5.02], ["Ta", 1.66, 5.49, 8.81], ["Ta", 6.43, 2.24, 3.66], ["Ta", 8.83, 3.98, 4.85], ["Ta", 5.52, 10.97, 8.21], ["Ta", 7.75, 4.95, 2.5], ["Ta", 4.63, 5.61, 3.02], ["Ta", 7.37, 3.56, 7.36], ["Ta", 4.54, 3.28, 1.25], ["Ta", 11.74, 0.29, 2.47], ["Ta", 0.17, 11.06, 7.51], ["Ta", 3.93, 9.23, 3.76], ["Ta", 10.33, 2.67, 0.24], ["Ta", 6.27, 7.59, 10.78], ["Ta", 11.89, 1.68, 9.34], ["Ta", 8.02, 10.57, 2.34], ["Ta", 1.93, 4.6, 1.66], ["Ta", 8.94, 5.3, 11.74], ["Ta", 4.73, 2.05, 7.61], ["Ta", 0.56, 7.91, 3.7], ["Ta", 9.32, 0.42, 11.13], ["Ta", 6.47, 7.49, 4.01], ["Ta", 3.26, 6.81, 10.81], ["Ta", 9.27, 0.77, 4.1], ["Ta", 10.97, 2.98, 3.12], ["Ta", 2.22, 7.49, 6.81], ["Ta", 1.22, 1.8, 0.15], ["Ta", 10.56, 2.93, 7.0], ["Ta", 7.02, 3.12, 11.43], ["Ta", 0.14, 1.17, 5.25], ["Ta", 5.06, 0.83, 11.6], ["Ta", 11.3, 8.33, 8.09], ["Ta", 5.6, 11.48, 4.17], ["Ta", 1.52, 10.28, 1.29], ["Ta", 8.06, 6.08, 9.1], ["Ta", 3.2, 0.68, 2.23], ["Ta", 5.79, 8.96, 1.37], ["Ta", 8.16, 1.63, 1.59], ["Ta", 5.26, 9.05, 6.12], ["Ta", 11.02, 6.14, 1.78], ["Ta", 10.78, 9.58, 1.57], ["Ta", 0.03, 4.34, 10.64], ["Ta", 11.72, 10.8, 11.03], ["Ta", 3.31, 0.75, 5.32], ["Ta", 8.66, 8.36, 0.45], ["Ta", 9.47, 0.04, 8.02], ["Ta", 7.09, 1.08, 9.27], ["Ta", 3.03, 0.25, 9.36], ["Ta", 5.45, 4.64, 9.54], ["Ta", 8.67, 6.73, 6.12], ["Ta", 9.24, 7.73, 3.32], ["Ta", 8.17, 9.76, 6.41], ["Ta", 10.31, 10.15, 4.56], ["Ta", 2.98, 7.54, 1.58], ["Ta", 3.75, 9.71, 11.38], ["Ta", 4.63, 8.31, 8.68], ["Ta", 9.26, 3.1, 9.45], ["Ta", 3.96, 4.62, 5.75]]}, "notes_on_the_results": {"doubts": ["Above about 300 µΩ·cm, localisation and the functionals' too small gaps matter, so the true value may be far higher."]}, "run_times": ["melting and quenching, on the learned potential PET-MAD-XS, 3 runs (140 atoms): 1,245 to 1,258 s each on 4 vCPUs (AMD EPYC).", "relaxations with the learned potential PET-MAD, and not DFT, 4 runs (140 to 204 atoms): 16 to 33 s each on 4 vCPUs (AMD EPYC).", "PBEsol relaxation, in VASP, 7 runs (140 to 204 atoms): 172 to 1,977 s each on 32 vCPUs (AMD EPYC, Intel Xeon).", "r²SCAN single point with optical matrix elements, in VASP, 6 runs (140 to 204 atoms): 446 to 1,294 s each on 32 vCPUs (AMD EPYC).", "PBEsol single point with optical matrix elements, in VASP, 6 runs (140 to 204 atoms): 517 to 1,326 s each on 32 vCPUs (AMD EPYC, Intel Xeon).", "LDA single point with optical matrix elements, in VASP, 6 runs (140 to 204 atoms): 390 to 924 s each on 32 vCPUs (AMD EPYC, Intel Xeon)."]}